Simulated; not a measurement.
{"formula": "CeGdO2S", "space_group": "P3m1", "property": "Bader charges", "method": {"name": "r²SCAN, with Bader's analysis of the density", "program": "our DFT code", "known_error": "In our tests on over 100 crystals, our DFT code's and VASP's mean charges of an element differed by 0.01 e in the median, and by about 0.3 e at most, in perchlorates, where our DFT code's match a calculation with all the electrons."}, "notes": ["A Bader charge is not an oxidation state: in a salt it's usually smaller, and in an alloy it also counts how the atoms share the space.", "Our own script averages the atoms' charges, and gives any maximum of the density on a bond between two like atoms of a non-metal or metalloid to those atoms.", "The remaining notes are on the crystal's structure and ground state.", "r²SCAN leaves the 4f electron of trivalent Ce at the Fermi level, which can make an insulator a metal. A partly filled 4f shell has several states in r²SCAN, and a calculation can end in one that is up to 0.1 eV per atom above the lowest.", "Beside the open 4f shell of trivalent Ce, Eu or Yb, the gap in r²SCAN usually opens at the 4f levels, and was 4 to 8 times too narrow in our tests on five oxides.", "r²SCAN can choose the wrong magnetic order, or give one to a crystal that really has none."], "caution": "The crystal's structure or ground state is in some doubt; see the notes after the results.", "values": {"mean_charges_e": {"Ce": 2.03, "Gd": 2.07, "O": -1.37, "S": -1.36}, "mean_basin_volumes_Å3": {"Ce": 18.4, "Gd": 15.5, "O": 14.5, "S": 27.6}}, "structure": {"cell": {"a": 3.926, "c": 6.774}, "sites": [["Ce", "1a", 0, 0, 0], ["Gd", "1b", "1/3", "2/3", 0.4369], ["O", "1a", 0, 0, 0.3541], ["O", "1b", "1/3", "2/3", 0.0969], ["S", "1c", "2/3", "1/3", 0.7125]], "relaxed_in": "r²SCAN", "starting_structure": "a calculated one from the Open Quantum Materials Database"}, "ground_state": {"method": "r²SCAN", "program": "our DFT code", "energy_above_hull_meV_per_atom": 10, "magnetic_order": "ferrimagnetic", "kind_of_order_is_decided_in_this_method": false}, "notes_on_the_results": {"notes": ["The remaining notes are on the crystal's structure and ground state.", "The magnetic order is undecided, since the lowest states are too close to rank with confidence.", "The gap depends on the order: in r²SCAN and on the same k-points, another state, with opposed spins and no net moment, has a gap that is 0.13 eV wider."]}, "run_times": {"this_property": ["Our DFT code, r²SCAN single point with Bader charges (5 atoms, 576 k-points, spin-polarised): 65 s on 4 vCPUs (Intel Xeon)."]}}